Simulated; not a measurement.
{"series": "Ge on Al's site in different crystals", "what_changes": "the host, in order of its band gap", "about": "These values are gathered from the members' own records, and the series may have further members that aren't given here. A pair of members is compared in the methods that have both. The methods disagree on it if two put it in opposite orders, each by more than any stated margin, and it's otherwise too close to tell if one is within that margin. Signs are counted likewise. A percentage is null where the mean size is within the margin. Agreement between methods doesn't show that they're right.", "quantities": [{"quantity": "the donor level, at which it stops being positive, in eV below the conduction-band bottom", "methods_and_checks": ["Each member is one guest atom in a supercell at one k-point, corrected for the cell's size, and usually by a larger cell in r²SCAN, which in narrow gaps has four. With VASP its structures were searched for in PBEsol and relaxed in r²SCAN, with rVV10 where that is named. The hybrids HSE06 and DD-RSH-CAM, in our DFT code, start mainly from those and from each other's, and r²SCAN's levels are set against HSE06's band edges, so the three aren't independent. Spin–orbit coupling is left out. Where an element has several sites, members may be on different ones. A value that isn't settled is left out, and the members' own records have further doubts. On 104 measured levels r²SCAN was 14% of the gap off on average, which passed our mark. It missed on 3d metals on a site and in Ge. On 105 measured levels HSE06 was 13% of the gap off on average, which passed our mark. It missed on 3d metals on a site, on interstitials and in Ge. On 98 measured levels DD-RSH-CAM was 16% of the gap off on average, which passed our mark. It missed on 3d metals on a site, on interstitials, in Ge, on single acceptors, on interstitial hydrogen and on 3d metals. The tests of the method as it's run here weren't blind: the calculation, and our rules for which values count, were refined after results on those cases had been seen, though nothing was fitted to them. In earlier blind tests against measurement, all three passed our mark on hydrogen and missed it on single donors, and r²SCAN passed it on 3d metals and missed it on single acceptors. A level in the gap is never negative, so the tally of signs says nothing here."], "members": [{"member": "In3AlAs4 (P-43m)", "note": "A hydrogen-like model gives it in each method.", "r²SCAN+rVV10": 0.0, "HSE06": 0.0, "DD-RSH-CAM": 0.0}, {"member": "GaAlSb2 (P-4m2)", "note": "A hydrogen-like model gives it in each method.", "r²SCAN+rVV10": 0.01, "HSE06": 0.01, "DD-RSH-CAM": 0.01}, {"member": "Al2SbAs (P-4m2)", "note": "It isn't settled in r²SCAN+rVV10.", "HSE06": 0.05, "DD-RSH-CAM": 0.08}, {"member": "Ga7AlAs8 (F-43m)", "note": "A hydrogen-like model gives it in r²SCAN and HSE06. A spread carrier makes it less sure in DD-RSH-CAM.", "r²SCAN": 0.01, "HSE06": 0.0, "DD-RSH-CAM": 0.02}, {"member": "Al4Sb3As (P-43m)", "note": "It isn't settled in r²SCAN+rVV10.", "HSE06": 0.22, "DD-RSH-CAM": 0.22}, {"member": "Ga3AlAs4 (P-43m)", "note": "A hydrogen-like model gives it in HSE06.", "r²SCAN": 0.05, "HSE06": 0.0, "DD-RSH-CAM": 0.14}, {"member": "Al8SbAs7 (F-43m)", "note": "It isn't settled in r²SCAN.", "HSE06": 0.09, "DD-RSH-CAM": 0.13}, {"member": "AlSb (F-43m)", "note": "It isn't settled in r²SCAN+rVV10.", "HSE06": 0.57, "DD-RSH-CAM": 0.56}, {"member": "GaAlAs2 (P-4m2)", "note": "It isn't settled in r²SCAN.", "HSE06": 0.09, "DD-RSH-CAM": 0.19}, {"member": "AlAs (F-43m)", "note": "It isn't settled in r²SCAN.", "HSE06": 0.24, "DD-RSH-CAM": 0.27}, {"member": "InAl3As4 (P-43m)", "note": "It isn't settled in r²SCAN.", "HSE06": 0.46, "DD-RSH-CAM": 0.48}, {"member": "Ga3AlP4 (P-43m)", "note": "A hydrogen-like model gives it in r²SCAN. A spread carrier makes it less sure in HSE06. It isn't settled in DD-RSH-CAM.", "r²SCAN": 0.04, "HSE06": 0.09}, {"member": "InAlP2 (P-4m2)", "note": "It isn't settled in r²SCAN.", "HSE06": 0.35, "DD-RSH-CAM": 0.37}, {"member": "GaAl3P4 (P-43m)", "note": "A hydrogen-like model gives it in each method.", "r²SCAN": 0.15, "HSE06": 0.15, "DD-RSH-CAM": 0.15}, {"member": "InAl3P4 (P-43m)", "note": "It isn't settled in r²SCAN.", "HSE06": 0.3, "DD-RSH-CAM": 0.34}, {"member": "YAl3N4 (Cm)", "note": "It is (+1/−1) in HSE06 and DD-RSH-CAM. It isn't settled in r²SCAN.", "HSE06": 0.82, "DD-RSH-CAM": 0.87}, {"member": "Al7BN8 (Cm)", "note": "It is (+1/−1) in HSE06 and DD-RSH-CAM. It isn't settled in r²SCAN.", "HSE06": 1.03, "DD-RSH-CAM": 1.32}, {"member": "LaAlO3 (R-3c)", "note": "It is (+1/−1) in HSE06 and DD-RSH-CAM. It isn't settled in r²SCAN. It has no larger supercell.", "HSE06": 0.05, "DD-RSH-CAM": 0.15}, {"member": "GaAl7N8 (Cm)", "note": "It is (+1/−1) in DD-RSH-CAM. It isn't settled in r²SCAN and HSE06.", "DD-RSH-CAM": 0.64}, {"member": "ScAl7N8 (Cm)", "note": "It is (+1/−1) in HSE06 and DD-RSH-CAM. It isn't settled in r²SCAN.", "HSE06": 0.93, "DD-RSH-CAM": 0.99}, {"member": "AlN (P6_3mc)", "note": "It is (+1/−1) in HSE06 and DD-RSH-CAM. It isn't settled in r²SCAN.", "HSE06": 0.85, "DD-RSH-CAM": 0.96}, {"member": "Y3Al5O12 (Ia-3d)", "note": "It is (+1/−1) in HSE06 and DD-RSH-CAM. It isn't settled in r²SCAN.", "HSE06": 0.9, "DD-RSH-CAM": 1.32}, {"member": "MgAl2O4 (Fd-3m)", "note": "It is (+1/−1) in each method.", "r²SCAN": 1.72, "HSE06": 1.7, "DD-RSH-CAM": 2.07}, {"member": "Al2O3 (R-3c)", "note": "It is (+1/−1) in each method.", "r²SCAN": 2.47, "HSE06": 2.51, "DD-RSH-CAM": 2.93}, {"member": "AlF3 (R-3c)", "note": "It is (+1/−1) in each method.", "r²SCAN": 3.96, "HSE06": 3.97, "DD-RSH-CAM": 5.07}], "agreement": {"margin": 0.05, "all methods": {"on_each_member's_sign": {"agree": 17, "disagree": 0, "too_close_to_tell": 7}, "on_each_pair's_order": {"agree": 223, "disagree": 0, "too_close_to_tell": 36}}, "DD-RSH-CAM against HSE06": {"on_each_member's_sign": {"agree": 17, "disagree": 0, "too_close_to_tell": 6}, "on_each_pair's_order": {"agree": 219, "disagree": 0, "too_close_to_tell": 34}, "mean_difference": 0.146, "mean_absolute_difference_as_percent_of_the_mean_size": 22.0, "mean_absolute_difference_in_changes_between_members_as_percent_of_their_mean_size": 24.0}, "r²SCAN against HSE06": {"on_each_member's_sign": {"agree": 4, "disagree": 0, "too_close_to_tell": 3}, "on_each_pair's_order": {"agree": 18, "disagree": 0, "too_close_to_tell": 3}, "mean_difference": -0.00286, "mean_absolute_difference_as_percent_of_the_mean_size": 2.1, "mean_absolute_difference_in_changes_between_members_as_percent_of_their_mean_size": 2.4}, "r²SCAN+rVV10 against HSE06": {"on_each_member's_sign": {"agree": 0, "disagree": 0, "too_close_to_tell": 2}, "on_each_pair's_order": {"agree": 0, "disagree": 0, "too_close_to_tell": 1}, "mean_difference": 0.0, "mean_absolute_difference_as_percent_of_the_mean_size": null, "mean_absolute_difference_in_changes_between_members_as_percent_of_their_mean_size": null}}}, {"quantity": "the acceptor level, at which it turns negative, in eV above the valence-band top", "methods_and_checks": ["Each member is one guest atom in a supercell at one k-point, corrected for the cell's size, and usually by a larger cell in r²SCAN, which in narrow gaps has four. With VASP its structures were searched for in PBEsol and relaxed in r²SCAN, with rVV10 where that is named. The hybrids HSE06 and DD-RSH-CAM, in our DFT code, start mainly from those and from each other's, and r²SCAN's levels are set against HSE06's band edges, so the three aren't independent. Spin–orbit coupling is left out. Where an element has several sites, members may be on different ones. A value that isn't settled is left out, and the members' own records have further doubts. On 104 measured levels r²SCAN was 14% of the gap off on average, which passed our mark. It missed on 3d metals on a site and in Ge. On 105 measured levels HSE06 was 13% of the gap off on average, which passed our mark. It missed on 3d metals on a site, on interstitials and in Ge. On 98 measured levels DD-RSH-CAM was 16% of the gap off on average, which passed our mark. It missed on 3d metals on a site, on interstitials, in Ge, on single acceptors, on interstitial hydrogen and on 3d metals. The tests of the method as it's run here weren't blind: the calculation, and our rules for which values count, were refined after results on those cases had been seen, though nothing was fitted to them. In earlier blind tests against measurement, all three passed our mark on hydrogen and missed it on single donors, and r²SCAN passed it on 3d metals and missed it on single acceptors. A level in the gap is never negative, so the tally of signs says nothing here."], "members": [{"member": "In3AlAs4 (P-43m)", "note": "None was found in each method."}, {"member": "GaAlSb2 (P-4m2)", "note": "None was found in each method."}, {"member": "Al2SbAs (P-4m2)", "note": "None is counted, though there may be one, in each method."}, {"member": "Ga7AlAs8 (F-43m)", "note": "None was found in each method."}, {"member": "Al4Sb3As (P-43m)", "note": "None is counted, though there may be one, in r²SCAN+rVV10.", "HSE06": 1.42, "DD-RSH-CAM": 1.46}, {"member": "Ga3AlAs4 (P-43m)", "note": "None was found in each method."}, {"member": "Al8SbAs7 (F-43m)", "note": "None is counted, though there may be one, in each method."}, {"member": "AlSb (F-43m)", "note": "It isn't settled in r²SCAN+rVV10.", "HSE06": 1.53, "DD-RSH-CAM": 1.54}, {"member": "GaAlAs2 (P-4m2)", "note": "None is counted, though there may be one, in r²SCAN and HSE06.", "DD-RSH-CAM": 1.98}, {"member": "AlAs (F-43m)", "note": "None is counted, though there may be one, in r²SCAN and HSE06.", "DD-RSH-CAM": 2.21}, {"member": "InAl3As4 (P-43m)", "note": "It isn't settled in r²SCAN.", "HSE06": 2.0, "DD-RSH-CAM": 2.09}, {"member": "Ga3AlP4 (P-43m)", "note": "None was found in r²SCAN and HSE06. It isn't settled in DD-RSH-CAM."}, {"member": "InAlP2 (P-4m2)", "note": "It isn't settled in r²SCAN.", "HSE06": 2.09, "DD-RSH-CAM": 2.19}, {"member": "AlP (F-43m)", "note": "None is counted, though there may be one, in each method."}, {"member": "GaAl3P4 (P-43m)", "note": "None was found in each method."}, {"member": "InAl3P4 (P-43m)", "note": "None is counted, though there may be one, in r²SCAN and HSE06.", "DD-RSH-CAM": 2.54}, {"member": "YAl3N4 (Cm)", "note": "It is (+1/−1) in HSE06 and DD-RSH-CAM. It isn't settled in r²SCAN.", "HSE06": 2.91, "DD-RSH-CAM": 3.39}, {"member": "InAl7N8 (Cm)", "note": "None is counted, though there may be one, in r²SCAN and HSE06. It isn't settled in DD-RSH-CAM."}, {"member": "Al7BN8 (Cm)", "note": "It is (+1/−1) in HSE06 and DD-RSH-CAM. It isn't settled in r²SCAN.", "HSE06": 4.01, "DD-RSH-CAM": 4.58}, {"member": "LaAlO3 (R-3c)", "note": "It is (+1/−1) in HSE06 and DD-RSH-CAM. None is counted, though there may be one, in r²SCAN. It has no larger supercell.", "HSE06": 5.42, "DD-RSH-CAM": 6.27}, {"member": "GaAl7N8 (Cm)", "note": "It is (+1/−1) in DD-RSH-CAM. It isn't settled in r²SCAN and HSE06.", "DD-RSH-CAM": 5.35}, {"member": "ScAl7N8 (Cm)", "note": "It is (+1/−1) in HSE06 and DD-RSH-CAM. It isn't settled in r²SCAN.", "HSE06": 4.42, "DD-RSH-CAM": 5.01}, {"member": "AlN (P6_3mc)", "note": "It is (+1/−1) in HSE06 and DD-RSH-CAM. It isn't settled in r²SCAN.", "HSE06": 4.75, "DD-RSH-CAM": 5.43}, {"member": "Y3Al5O12 (Ia-3d)", "note": "It is (+1/−1) in HSE06 and DD-RSH-CAM. It isn't settled in r²SCAN.", "HSE06": 5.38, "DD-RSH-CAM": 6.76}, {"member": "MgAl2O4 (Fd-3m)", "note": "It is (+1/−1) in each method.", "r²SCAN": 5.46, "HSE06": 5.49, "DD-RSH-CAM": 7.16}, {"member": "Al2O3 (R-3c)", "note": "It is (+1/−1) in each method.", "r²SCAN": 5.64, "HSE06": 5.61, "DD-RSH-CAM": 7.06}, {"member": "AlF3 (R-3c)", "note": "It is (+1/−1) in each method.", "r²SCAN": 6.56, "HSE06": 6.58, "DD-RSH-CAM": 10.45}], "agreement": {"margin": 0.05, "all methods": {"on_each_member's_sign": {"agree": 13, "disagree": 0}, "on_each_pair's_order": {"agree": 76, "disagree": 1, "too_close_to_tell": 1}}, "HSE06 against DD-RSH-CAM": {"on_each_member's_sign": {"agree": 13, "disagree": 0}, "on_each_pair's_order": {"agree": 76, "disagree": 1, "too_close_to_tell": 1}, "mean_difference": -0.906, "mean_absolute_difference_as_percent_of_the_mean_size": 18.6, "mean_absolute_difference_in_changes_between_members_as_percent_of_their_mean_size": 33.9}, "r²SCAN against DD-RSH-CAM": {"on_each_member's_sign": {"agree": 3, "disagree": 0}, "on_each_pair's_order": {"agree": 2, "disagree": 1}, "mean_difference": -2.34, "mean_absolute_difference_as_percent_of_the_mean_size": 28.4, "mean_absolute_difference_in_changes_between_members_as_percent_of_their_mean_size": 72.9}}}, {"quantity": "formation energy from the elements at 0 K, with the Fermi level in mid-gap, in eV", "methods_and_checks": ["The guest comes from its element at 0 K, and any atom that it replaces returns to its own, so no compound limits their chemical potentials. The Fermi level is in the middle of HSE06's gap, and each method has its own lowest charge there. The elements have r²SCAN's structures and magnetic orders in each method, but for weak moments and moves worth under 0.05 eV, and any change that r²SCAN found in a larger supercell is added in each. Unless it's noted otherwise, the r²SCAN and rev-vdW-DF2 values are VASP's, shifted by our DFT code's difference from it on single points in r²SCAN. The HSE06 value comes from the same code and supercells as its levels, with no dispersion forces. The rev-vdW-DF2 value comes from single points in VASP on r²SCAN's structures and spins, at each charge within 0.5 eV of the lowest in r²SCAN. HSE06's and rev-vdW-DF2's formation energies haven't been checked against measurements."], "members": [{"member": "In3AlAs4 (P-43m)", "r²SCAN+rVV10": 1.25, "HSE06": 1.22, "rev-vdW-DF2": 1.09}, {"member": "GaAlSb2 (P-4m2)", "r²SCAN+rVV10": 0.96, "HSE06": 1.04, "rev-vdW-DF2": 0.86}, {"member": "Al2SbAs (P-4m2)", "r²SCAN+rVV10": 1.15, "HSE06": 1.2, "rev-vdW-DF2": 1.03}, {"member": "Ga7AlAs8 (F-43m)", "r²SCAN": 1.46, "HSE06": 1.38, "rev-vdW-DF2": 1.29}, {"member": "Al4Sb3As (P-43m)", "r²SCAN+rVV10": 1.11, "HSE06": 1.18, "rev-vdW-DF2": 1.0}, {"member": "Ga3AlAs4 (P-43m)", "r²SCAN": 1.47, "HSE06": 1.41, "rev-vdW-DF2": 1.3}, {"member": "Al8SbAs7 (F-43m)", "r²SCAN": 1.19, "HSE06": 1.19, "rev-vdW-DF2": 1.05}, {"member": "AlSb (F-43m)", "HSE06": 1.28}, {"member": "GaAlAs2 (P-4m2)", "r²SCAN": 1.49, "HSE06": 1.42, "rev-vdW-DF2": 1.32}, {"member": "AlAs (F-43m)", "r²SCAN": 1.46, "HSE06": 1.42, "rev-vdW-DF2": 1.29}, {"member": "InAl3As4 (P-43m)", "HSE06": 1.57}, {"member": "Ga3AlP4 (P-43m)", "r²SCAN": 1.61, "HSE06": 1.57, "rev-vdW-DF2": 1.53}, {"member": "InAlP2 (P-4m2)", "HSE06": 1.71}, {"member": "AlP (F-43m)", "r²SCAN": 1.36, "HSE06": 1.33, "rev-vdW-DF2": 1.28}, {"member": "GaAl3P4 (P-43m)", "r²SCAN": 1.43, "HSE06": 1.4, "rev-vdW-DF2": 1.35}, {"member": "InAl3P4 (P-43m)", "r²SCAN": 1.58, "HSE06": 1.56, "rev-vdW-DF2": 1.5}, {"member": "YAl3N4 (Cm)", "HSE06": 2.41}, {"member": "InAl7N8 (Cm)", "r²SCAN": 2.59, "HSE06": 2.5, "rev-vdW-DF2": 2.6}, {"member": "Al7BN8 (Cm)", "r²SCAN": 2.78, "HSE06": 2.67, "rev-vdW-DF2": 2.78}, {"member": "LaAlO3 (R-3c)", "note": "It has no larger supercell.", "r²SCAN": 3.99, "HSE06": 3.92, "rev-vdW-DF2": 4.09}, {"member": "GaAl7N8 (Cm)", "r²SCAN": 2.9, "HSE06": 2.79, "rev-vdW-DF2": 2.9}, {"member": "ScAl7N8 (Cm)", "r²SCAN": 2.87, "HSE06": 2.74, "rev-vdW-DF2": 2.87}, {"member": "AlN (P6_3mc)", "r²SCAN": 3.03, "HSE06": 2.92, "rev-vdW-DF2": 3.03}, {"member": "Y3Al5O12 (Ia-3d)", "note": "The shift of VASP's values is 0.21 eV downwards.", "r²SCAN": 3.65, "HSE06": 3.5, "rev-vdW-DF2": 3.67}, {"member": "MgAl2O4 (Fd-3m)", "r²SCAN": 4.28, "HSE06": 4.19, "rev-vdW-DF2": 4.26}, {"member": "Al2O3 (R-3c)", "r²SCAN": 5.05, "HSE06": 5.01, "rev-vdW-DF2": 5.03}, {"member": "AlF3 (R-3c)", "note": "The shift of VASP's values is 0.24 eV downwards.", "r²SCAN": 6.16, "HSE06": 6.1, "rev-vdW-DF2": 6.09}], "agreement": {"margin": 0.1, "all methods": {"on_each_member's_sign": {"agree": 23, "disagree": 0}, "on_each_pair's_order": {"agree": 228, "disagree": 0, "too_close_to_tell": 25}}, "rev-vdW-DF2 against HSE06": {"on_each_member's_sign": {"agree": 23, "disagree": 0}, "on_each_pair's_order": {"agree": 229, "disagree": 0, "too_close_to_tell": 24}, "mean_difference": -0.0196, "mean_absolute_difference_as_percent_of_the_mean_size": 4.5, "mean_absolute_difference_in_changes_between_members_as_percent_of_their_mean_size": 9.3}, "r²SCAN against HSE06": {"on_each_member's_sign": {"agree": 19, "disagree": 0}, "on_each_pair's_order": {"agree": 152, "disagree": 0, "too_close_to_tell": 19}, "mean_difference": 0.07, "mean_absolute_difference_as_percent_of_the_mean_size": 2.7, "mean_absolute_difference_in_changes_between_members_as_percent_of_their_mean_size": 3.0}, "r²SCAN+rVV10 against HSE06": {"on_each_member's_sign": {"agree": 4, "disagree": 0}, "on_each_pair's_order": {"agree": 3, "disagree": 0, "too_close_to_tell": 3}, "mean_difference": -0.0425, "mean_absolute_difference_as_percent_of_the_mean_size": 5.0, "mean_absolute_difference_in_changes_between_members_as_percent_of_their_mean_size": null}}}]}